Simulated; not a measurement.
{"formula": "FrK2Ho(PO4)2", "space_group": "P-3m1", "property": "relaxed structure and formation energy", "method": {"name": "r²SCAN", "program": "our DFT code", "known_error": "On compounds of trivalent lanthanides with 4f in the core in our tests, it missed measured volumes by 1.5% and five formation enthalpies by 0.1 eV per atom on average."}, "notes": ["DFT took every step of the relaxation. No distortion of lower symmetry was looked for, except any that an order of spins or orbitals brings, so the crystal may be unstable against one.", "The values with spin–orbit coupling rest on a further run, with no atom moved. All the others leave it out.", "The hull is built from a list of measured and predicted phases of these elements, in the same method. Most of those were relaxed by a learned potential and then loosely by DFT, which in a few left the potential's cell as it was.", "A label such as O1 counts that element's sites, in the structure's order.", "Our list of phases has no other structure of this formula, so none was compared.", "Nearly all the compounds of Fr from which the hull is built are copies of like elements' compounds, so a missing competing phase is likelier than usual.", "Ho is calculated as trivalent, with its 4f electrons held in the core, so their moment and levels are left out. Its PAW file is pslibrary's, regenerated with an added f projector that was set by agreement with VASP.", "Holding 4f in the core leaves false steps in formation energy from one lanthanide to the next. In our tests against measurement, and relative to La₂O₃, the sesquioxides in plain r²SCAN are bound too weakly by 0.4 eV for each Pr, 0.25 for Nd and 0.1 for Sm, and too strongly by up to 0.1 for Tb to Er and 0.2 for Tm. Gd's and Lu's, with 4f in the valence, are 0.15 and 0.2 too weak on that scale. The steps are smaller in alloys. The energy above the hull mostly cancels these steps. A frozen 4f shell overstates the lanthanides' contraction. In our r²SCAN tests against measured cells, insulators' volumes were typically 2% too large with Pr or Nd and 1 to 2% too small with Dy to Tm, against 0.5% too large with Y, La or Lu.", "Francium has no stable isotope, so this crystal is radioactive.", "The gap in r²SCAN is usually too narrow, but the 4f levels that are left out, above all Pr's and Tb's, can really lie inside a wide gap, and make the real one narrower still.", "Its values with spin–orbit coupling are our DFT code's without it, plus the changes that VASP finds in r²SCAN, since our DFT code can't add it with our PAW files that hold 4f electrons in the core."], "values": {"formation_energy_eV_per_atom": -2.815, "energy_above_hull_meV_per_atom": 0, "band_gap_eV": 5.62, "gap_is_direct": false, "least_direct_gap_eV": 5.76, "density_g_per_cm3": 4.88, "volume_Å3_per_atom": 15.95, "magnetic_order_without_4f_moments": "none", "formation_energy_with_spin_orbit_eV_per_atom": -2.811, "band_gap_with_spin_orbit_eV": 5.6, "least_direct_gap_with_spin_orbit_eV": 5.73, "dimensions_of_bonding": 3, "is_polar": false, "nearest_neighbours_Å": {"P–O": 1.51, "Ho–O": 2.22, "K–O": 2.7, "Fr–O": 3.29}, "neighbours": {"Fr": "12 O (6 at 3.29 and 6 at 3.34 Å)", "K": "7 O (1 at 2.70 and 6 at 2.93 Å) [6 more O at 3.53 to 3.60 Å]", "Ho": "6 O at 2.22 Å [HoO₆ octahedron]", "P": "4 O (1 at 1.51 and 3 at 1.55 Å)", "O1": "1 P at 1.51 Å, 1 K at 2.70 Å and 3 Fr at 3.34 Å", "O2": "1 P at 1.55 Å, 1 Ho at 2.22 Å, 2 K at 2.93 Å and 1 Fr at 3.29 Å"}, "shortest_distances_of_other_pairs_Å": {"K–P": 3.27, "K–Ho": 3.83, "Fr–K": 3.84}, "lowest_mixture_of_other_formulas": [{"formula": "K3Ho(PO4)2", "space_group": "P2_1/m", "share_of_atoms": 0.667, "formation_energy_eV_per_atom": -2.836, "structure_is_from": "the Materials Project"}, {"formula": "Fr3PO4", "space_group": "Pnma", "share_of_atoms": 0.191, "formation_energy_eV_per_atom": -2.27, "structure_is_by_analogy": true}, {"formula": "HoPO4", "space_group": "I4_1/amd", "share_of_atoms": 0.143, "formation_energy_eV_per_atom": -3.333, "structure_is_from": "the Materials Project"}], "energy_above_that_mixture_meV_per_atom": -16}, "structure": {"cell": {"a": 5.659, "c": 8.051}, "sites": [["Fr", "1a", 0, 0, 0], ["K", "2d", "1/3", "2/3", 0.251], ["Ho", "1b", 0, 0, 0.5], ["P", "2d", "1/3", "2/3", 0.7276], ["O", "2d", "1/3", "2/3", 0.9156], ["O", "6i", 0.1851, 0.8149, 0.6597]], "relaxed_in": "r²SCAN", "before_relaxation": {"source": "a guess, made by putting other elements into another crystal's structure, with its cell estimated from like compounds, by learned potentials and a fit to DFT's volumes", "space_group": "P-3m1", "cell": {"a": 5.662, "c": 8.118}, "sites": [["Fr", "1a", 0, 0, 0], ["K", "2d", "1/3", "2/3", 0.2429], ["Ho", "1b", 0, 0, 0.5], ["P", "2d", "1/3", "2/3", 0.7276], ["O", "2d", "1/3", "2/3", 0.9148], ["O", "6i", 0.184, 0.816, 0.6617]]}}, "notes_on_the_results": {"notes": ["Through its 6 O, Ho shares corners with 6 P. Through its 4 O, P shares corners with 3 Ho. That count leaves out Fr and K.", "The formation energy is relative to bcc Fr (a calculated form, as the solid has never been made), bcc K, hcp Ho (taken without spin, though weak 5d moments would lower that metal by about 20 meV per atom in r²SCAN with 4f frozen), black P (measured enthalpies usually start from red P or else from white P, which lies higher) and O₂ molecules.", "The relaxed crystal is itself among the listed phases, one built by analogy with a form of CsK₂HoP₂O₈.", "No moments survive from a start with parallel spins.", "The band gap is indirect, from A to Γ. The least direct gap lies at Γ.", "In VASP's r²SCAN, the gap with spin–orbit coupling is 5.60 eV, against 5.62 eV without it."]}, "run_times": {"relaxation_and_ground_state": ["Our DFT code, r²SCAN single point, 2 runs (14 atoms): 21 s (240 k-points) and 31 s (48 k-points, spin-polarised) on 4 vCPUs (Intel Xeon).", "Our DFT code, r²SCAN relaxation (14 atoms, 48 k-points, 7 steps): 46 s on 4 vCPUs (Intel Xeon).", "Our DFT code, r²SCAN single point with band energies, 2 runs (14 atoms, 48 k-points): 15 s (bands at 6 k-points) and 24 s (bands at 39 k-points) on 4 vCPUs (Intel Xeon)."]}}